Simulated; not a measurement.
{"formula": "AgSbO3", "space_group": "Fd-3m", "property": "relaxed structure and ground state", "method": {"name": "optB88-vdW", "program": "VASP 6.6.1", "in_general": "The crystal is relaxed with density functional theory in VASP, a plane-wave PAW code, using optB88-vdW, a nonlocal van der Waals functional, with spin. DFT starts from a learned potential's guess (PET-MAD or PET-OMat) where that lies near the starting structure, and from the starting structure too where the guess goes far. A few collinear magnetic orders are tried wherever a moment survives, and the relaxation keeps the starting symmetry unless such an order lowers it. All this is at 0 K, for perfectly ordered crystals, without zero-point energy, spin–orbit coupling or a Hubbard U. VASP gives the energies, forces and stresses, and our own optimiser moves the atoms and the cell, with the stress corrected for the finite cutoff."}, "structure": {"origin_choice": 2, "cell": {"a": 10.392}, "sites": [["Ag", "16c", 0, 0, 0], ["Sb", "16d", 0.5, 0.5, 0.5], ["O", "48f", 0.4239, 0.125, 0.125]], "relaxed_in": "optB88-vdW", "starting_structure": "a measured one from the Crystallography Open Database", "before_relaxation": {"space_group": "Fd-3m", "origin_choice": 2, "cell": {"a": 10.244}, "sites": [["Ag", "16c", 0, 0, 0], ["Sb", "16d", 0.5, 0.5, 0.5], ["O", "48f", 0.426, 0.125, 0.125]]}}, "values": {"volume_Å3_per_atom": 14.03, "density_g_per_cm3": 6.57, "formation_energy_eV_per_atom": -1.098, "band_gap_eV": 0.14, "least_direct_gap_eV": 0.14, "magnetic_order": "none"}, "measured": ["Measured at 298 K: a = 10.244 Å (Laurita et al., Inorganic Chemistry, 2013; COD 4336321). The relaxed volume is 4.4% larger. In the measured cell, the relaxed fractional coordinates put every atom within 0.03 Å of its measured place."], "notes_on_the_results": {"notes": ["Relaxed AgSbO₃: space group Fd-3m, 20 atoms in the primitive cell, 14.03 Å³ per atom, 6.57 g/cm³", "Neighbours: Ag has 6 O at 2.58 Å. Sb has 6 O at 2.00 Å [SbO₆ octahedron, angles 85 to 95°]. O has 2 Sb at 2.00 Å (133° apart) and 2 Ag at 2.58 Å. The shortest Ag–Ag distance is 3.67 Å, Ag–Sb 3.67 Å and Sb–Sb 3.67 Å.", "Formation energy: −1.098 eV per atom, from fcc Ag (space group Fm-3m), rhombohedral Sb (space group R-3m) and O₂ molecules.", "Magnetism: no moments. No lower state came from starting with parallel or opposed spins.", "Band gap (optB88-vdW): 0.14 eV, direct, at Γ. The valence bands are as high at L, to within 0.01 eV."]}, "run_times": {"this_calculation": ["VASP, optB88-vdW single point, 4 runs (20 atoms): from 33 s (3×3×3 k-mesh, light settings) to 95 s (4×4×4 k-mesh) on 32 vCPUs, summing to 4.2 min.", "The learned potential PET-OMat, finite-difference Hessian to precondition DFT's relaxation, 2 runs (20 atoms): 8 to 12 s each on 4 vCPUs (Intel Xeon).", "VASP, optB88-vdW relaxation, 2 runs (20 atoms, 4×4×4 k-mesh, 3 steps): 3.0 to 4.7 min each on 32 vCPUs (AMD EPYC).", "VASP, optB88-vdW single point with band energies (20 atoms, 4×4×4 k-mesh, bands at 46 k-points): 4.5 min on 32 vCPUs (AMD EPYC).", "Together these used 8.7 vCPU-hours."]}}